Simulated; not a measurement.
{"formula": "Sr6PdPt", "space_group": "R-3", "property": "Bader charges", "method": {"name": "r²SCAN, with Bader's analysis of the density", "program": "our DFT code", "known_error": "In our tests on over 100 crystals, our DFT code's and VASP's mean charges of an element differed by 0.01 e in the median, and by about 0.3 e at most, in perchlorates, where our DFT code's match a calculation with all the electrons."}, "notes": ["A Bader charge is not an oxidation state: in a salt it's usually smaller, and in an alloy it also counts how the atoms share the space.", "Our own script averages the atoms' charges, and gives any maximum of the density on a bond between two like atoms of a non-metal or metalloid to those atoms.", "Electrons between the atoms, as in an electride, count as an atom's unless the density has a maximum there.", "The values leave out spin–orbit coupling."], "structure": {"cell": {"a": 7.454, "c": 21.514}, "sites": [["Sr", "18f", 0.0029, 0.3465, 0.2493], ["Pd", "3a", 0, 0, 0], ["Pt", "3b", 0, 0, 0.5]], "relaxed_in": "r²SCAN", "starting_structure": "a calculated one from the Alexandria database"}, "values": {"mean_charges_e": {"Sr": 0.92, "Pd": -2.66, "Pt": -2.83}, "mean_basin_volumes_Å3": {"Sr": 35.8, "Pd": 65.3, "Pt": 64.9}}, "ground_state": {"method": "r²SCAN", "program": "our DFT code", "energy_above_hull_meV_per_atom": 11, "magnetic_order": "none"}, "run_times": {"this_property": ["Our DFT code, r²SCAN single point with Bader charges (8 atoms, 320 k-points): 9 s on 16 vCPUs (AMD EPYC)."]}}